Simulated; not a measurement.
{"formula": "PdF2", "space_group": "Pa-3", "property": "Bader charges", "method": {"name": "r²SCAN, with Bader's analysis of the density", "program": "our DFT code", "known_error": "In our tests on over 100 crystals, our DFT code's and VASP's mean charges of an element differed by 0.01 e in the median, and by about 0.3 e at most, in perchlorates, where our DFT code's match a calculation with all the electrons."}, "notes": ["A Bader charge is not an oxidation state: in a salt it's usually smaller, and in an alloy it also counts how the atoms share the space.", "Our own script averages the atoms' charges, and gives any maximum of the density on a bond between two like atoms of a non-metal or metalloid to those atoms.", "The remaining notes are on the crystal's structure and ground state.", "The measured crystal that matches it was made under high pressure, and may be only metastable at normal pressure.", "r²SCAN can choose the wrong magnetic order, or give one to a crystal that really has none."], "caution": "The crystal's structure or ground state is in some doubt; see the notes after the results.", "values": {"mean_charges_e": {"Pd": 1.33, "F": -0.67}, "mean_basin_volumes_Å3": {"Pd": 14.4, "F": 11.7}}, "structure": {"cell": {"a": 5.331}, "sites": [["Pd", "4a", 0, 0, 0], ["F", "8c", 0.3432, 0.3432, 0.3432]], "relaxed_in": "r²SCAN", "starting_structure": "a measured one from the Crystallography Open Database"}, "ground_state": {"method": "r²SCAN", "program": "our DFT code", "energy_above_hull_meV_per_atom": 0, "magnetic_order": "antiferromagnetic"}, "notes_on_the_results": {"notes": ["The remaining notes are on the crystal's structure and ground state.", "In its magnetic order, a distortion strains the crystal by up to 1.8% and shifts atoms by up to 0.03 Å, which is averaged out in the structure that is given.", "Without a U, the gap in r²SCAN of a compound with moments on an open d shell can be several times too narrow."]}, "run_times": {"this_property": ["Our DFT code, r²SCAN single point with Bader charges (12 atoms, 256 k-points, spin-polarised): 26 s on 16 vCPUs (AMD EPYC)."]}}